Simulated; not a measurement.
{"formula": "MgAg2Sn", "space_group": "P4/mmm", "property": "relaxed structure and formation energy", "method": {"name": "r²SCAN", "program": "dft", "known_error": "On alloys and other crystals with few anions or none in our tests, it missed measured formation enthalpies by 0.05 eV per atom and volumes by 1.5% on average. Its competing phases and elements may have used any of our builds. Put on one zero, their energies agreed within 0.13 meV per atom in nine of ten, but about one magnetic run in fifty ended in another state."}, "notes": ["A learned potential took the relaxation's first steps, and DFT finished it. No distortion of lower symmetry was looked for, except any that an order of spins or orbitals brings, so the crystal may be unstable against one.", "The values with spin–orbit coupling rest on a further run, with no atom moved. All the others leave it out.", "The hull is built from a list of measured and predicted phases of these elements, in the same method. Most of those were relaxed by a learned potential and then loosely by DFT, which in a few left the potential's cell as it was.", "In our tests the cohesive energies of 22 transition metals missed by 0.4 eV per atom on average, and a compound carries its elements' errors in proportion.", "The states at the Fermi level are averaged over about 0.1 eV.", "The formation energy is relative to hcp Mg, fcc Ag and grey Sn.", "r²SCAN puts grey tin, the reference for Sn, about 0.1 eV per atom too far below white tin, the metal (against the real difference in Mehl et al., arXiv:2010.07168). So a metal's formation energy can be about 0.1 eV too high for each Sn atom, as our fit to measured intermetallics also finds, with a wide scatter. That changes its energy above the hull only where elemental Sn is a competing phase."], "structure": {"cell": {"a": 3.571, "c": 6.184}, "sites": [["Mg", "1a", 0, 0, 0], ["Ag", "2h", 0.5, 0.5, 0.2324], ["Sn", "1b", 0, 0, 0.5]], "relaxed_in": "r²SCAN", "before_relaxation": {"source": "a calculated one from the Alexandria database", "space_group": "P4/mmm", "cell": {"a": 3.592, "c": 6.266}, "sites": [["Mg", "1a", 0, 0, 0], ["Ag", "2h", 0.5, 0.5, 0.2324], ["Sn", "1b", 0, 0, 0.5]]}}, "values": {"formation_energy_eV_per_atom": -0.042, "energy_above_hull_meV_per_atom": 81, "cohesive_energy_eV_per_atom": 2.72, "band_gap_eV": 0.0, "states_at_fermi_level_per_eV_per_atom": 0.32, "unenhanced_sommerfeld_coefficient_mJ_per_K2_per_mol_of_atoms": 0.75, "density_g_per_cm3": 7.55, "volume_Å3_per_atom": 19.71, "magnetic_order": "none", "formation_energy_with_spin_orbit_eV_per_atom": -0.041, "band_gap_with_spin_orbit_eV": 0.0, "states_at_fermi_level_with_spin_orbit_per_eV_per_atom": 0.32, "dimensions_of_bonding": 3, "is_polar": false, "nearest_neighbours_Å": {"Ag–Ag": 2.87, "Mg–Ag": 2.91, "Ag–Sn": 3.02}, "neighbours": {"Mg": "8 Ag at 2.91 Å and 2 Sn at 3.09 Å", "Ag": "2 Ag at 2.87 and 3.31 Å, 4 Mg at 2.91 Å and 4 Sn at 3.02 Å", "Sn": "8 Ag at 3.02 Å, 2 Mg at 3.09 Å and 4 Sn at 3.57 Å"}, "shortest_distances_of_other_pairs_Å": {"Mg–Mg": 3.57}, "lowest_mixture_of_other_formulas": [{"formula": "MgAg3", "space_group": "Cmcm", "share_of_atoms": 0.5, "formation_energy_eV_per_atom": -0.13, "structure_is_by_analogy": true}, {"formula": "MgAgSn", "space_group": "F-43m", "share_of_atoms": 0.375, "formation_energy_eV_per_atom": -0.153, "structure_is_by_analogy": true}, {"formula": "Sn", "share_of_atoms": 0.125}], "energy_above_that_mixture_meV_per_atom": 81}, "notes_on_the_results": {"notes": ["Another structure of this formula, one from Alexandria in space group P4/mmm too but with its atoms arranged differently, lies 36 meV per atom below the crystal. That structure has a formation energy of −0.078 eV per atom and 19.5 Å³ per atom, and is listed with 4 atoms in its primitive cell. On its own mesh of k-points, that structure's gap is zero in r²SCAN.", "No lower state came from starting with parallel spins."]}, "run_times": {"relaxation_and_ground_state": ["The learned potential PET-MAD, first guess at the structure, which DFT may not use (4 atoms): 12 s on 4 vCPUs (AMD EPYC).", "r²SCAN single point, 4 runs (4 atoms): from 5 s to 8 s (both of those: 384 k-points, spin-polarised, light settings) on 4 vCPUs, summing to 25 s.", "r²SCAN relaxation (4 atoms, 486 k-points, 5 steps): 7 s on 4 vCPUs (Intel Xeon).", "r²SCAN relaxation (4 atoms, 2,700 k-points, 7 steps): 13 s on 16 vCPUs (AMD EPYC).", "r²SCAN single point with band energies (4 atoms, 576 k-points, bands at 260 k-points): 12 s on 4 vCPUs (Intel Xeon).", "r²SCAN single point with density of states (4 atoms, 1,728 k-points): 15 s on 4 vCPUs (AMD EPYC).", "r²SCAN+SOC single point with density of states (4 atoms, 1,728 k-points): 20 s on 16 vCPUs (Intel Xeon).", "Together these used 14 vCPU-minutes."]}}